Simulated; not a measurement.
{"formula": "La7Y5", "space_group": "C2/m", "property": "magnetic moments under pressure", "method": {"name": "r²SCAN, from cells of slightly less and more volume with the shape and atoms relaxed, at 0 K", "program": "dft", "known_error": "In our tests of r²SCAN on three strongly magnetic metals, the net moment's fall with pressure was within 12% of the measured one in two of them, but three times too small in YFe₂, and in 29 crystals whose d ln m/d ln V was 1 or more, another meta-GGA found no magnetic order in half, and typically differed by a factor of two in the rest."}, "notes": ["The remaining notes are on the crystal's structure and ground state.", "r²SCAN can give a metal moments that are too large, or that the real one lacks, and can choose the wrong order."], "caution": "Some of these results are doubtful; see the notes after them.", "structure": {"cell": {"a": 19.403, "b": 3.737, "c": 13.606, "beta": 118.14}, "sites": [["La", "2a", 0, 0, 0], ["La", "4i", 0.1397, 0, 0.7519], ["La", "4i", 0.1674, 0, 0.5035], ["La", "4i", 0.4722, 0, 0.7492], ["Y", "2d", 0, 0.5, 0.5], ["Y", "4i", 0.1922, 0, 0.2462], ["Y", "4i", 0.3311, 0, 0.9974]], "relaxed_in": "r²SCAN", "starting_structure": "a calculated one from the Alexandria database"}, "values": {"log_moment_slope_with_log_volume": 2.0, "hydrostatic_bulk_modulus_GPa": 29.4}, "ground_state": {"method": "r²SCAN", "program": "dft", "energy_above_hull_meV_per_atom": 21, "magnetic_order": "antiferromagnetic"}, "notes_on_the_results": {"notes": ["With 2% less and more volume (steps of 0.02 in ln V), and the shape and atoms relaxed, in the same magnetic order, the pressure changes by +0.60 and −0.57 GPa, which is a bulk modulus of 29.4 GPa. Each 1% of volume changes a by 0.33%, b by 0.33% and c by 0.34%, and the angles too.", "The integral of the spin density's size, which is 0.53 μB per atom, changes by −4.29% when squeezed and by +3.69% when stretched, so d ln m/d ln V is 2.00.", "Its elastic constants didn't settle whether the structure is mechanically stable, and these results are for it with its symmetry kept."]}, "run_times": {"this_property": ["r²SCAN relaxation in a fixed cell, 7 runs (24 atoms, 150 k-points, spin-polarised): from 4.8 min (2 steps) to 15 min (4 steps) on 16 vCPUs (Intel Xeon), summing to 76 min."]}}